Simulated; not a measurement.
{"material": "P2₁/c HfO₂(11-1) on I4/mmm WSi₂(001)", "what": "A dielectric film's permittivity, and the inverse capacitance of its ideal interface, calculated in r²SCAN+rVV10", "check_against_measurements": "The interface capacitance from this method failed its check against measurements, so it is only an ideal, abrupt interface's and shouldn't be taken for a real device's. On six measured capacitors it did worse than guessing, being about 60 m²/F too low for two of amorphous Al₂O₃, for which sapphire stood in, and from 7 too low to 9 too high for the others. The permittivities were far better than guessing, but also missed the bars that were set beforehand: the static one through a few crystals with soft modes, and the electronic one narrowly.", "cell": {"method": "Both lattices are from r²SCAN+rVV10 in VASP, and the electrode is strained to fit the film. This is the pair's smallest fit, whose faces needn't be those that would grow. The learned potential PET-MAD, with D3's dispersion, relaxed 32 placings and chose the endings and how the two lie. r²SCAN+rVV10 in our DFT code then relaxed the stack to 0.01 eV/Å, within any symmetry that it nearly had, and with the electrode's last 3 Å held where that potential left it. The DFT runs have no spin. It wasn't searched for unstable modes, and nothing tests whether the two would react.", "film": {"bulk_lattice_lengths_A": [5.093, 5.17, 5.267], "atoms": 84, "thickness_between_outer_atoms_A": 21.3, "plane_at_the_interface_before_relaxing": "2 O"}, "electrode": {"bulk_lattice_lengths_A": [3.204, 3.204, 7.795], "atoms": 36, "thickness_between_outer_atoms_A": 10.2, "plane_at_the_interface_before_relaxing": "4 Si", "strain_in_the_plane": "+4.9% and +1.2%"}, "shortest_distance_across": "1.68 Å, from the electrode's Si to the film's O"}, "definitions": "The permittivity is along the film's normal. For a film of thickness t, 1/C per area is t/(ε ε₀) plus this one interface's inverse capacitance, and a capacitor's other interface adds its own. t counts from where the film would begin if all its atoms had the density of its middle, and each Å by which that plane is moved into the film adds 11.29/ε m²/F. A negative value only means that the film acts thinner than t. The added oxide thickness is the same quantity in Å of SiO₂. The electrode's imperfect screening is included. A small part of that, the Fermi level's rise within its bands, was worked out from its levels outside the program. Here t counts from 1.14 Å above the electrode's highest atom. Our DFT code's own output counts t from the input's dielectric_boundary, midway between the two sides, and lacks that small part, so it prints another value.", "with_relaxed_ions": {"method": "r²SCAN+rVV10, on 5×4 k-points with 0.15 eV of Gaussian smearing. A charged sheet over the film draws in 3×10¹² electrons per cm², and the values come from a straight line through the potential's change in the film. The ions relax in its field, at 0 K, with the film free along its normal and in shear but clamped in its plane. Constant forces cancel those that the first relaxation left.", "program": "Our DFT code (PAW, 500 eV)", "known_error": "The permittivity was a median of 4% from measurements at room temperature, on 39 crystals, but four of the five measured above 30 came out 18 to 110% too high. The inverse capacitance failed its check, and in trials on about 40 stacks a thicker film, a tighter relaxation or an electrode's finer k-mesh moved it by up to 0.8 m²/F, but for one that then fell into another structure.", "errors_from_the_lines_bend_and_any_leak_alone": {"permittivity": 0.09, "inverse_capacitance_m2_per_F": 0.04}, "static_permittivity": 16.8, "inverse_interface_capacitance_m2_per_F": -0.2, "added_oxide_thickness_A": -0.1}, "with_frozen_ions": {"method": "r²SCAN+rVV10, on 5×4 k-points with 0.15 eV of Gaussian smearing. A charged sheet over the film draws in 3×10¹² electrons per cm², and the values come from a straight line through the potential's change in the film. The ions are frozen.", "program": "Our DFT code (PAW, 500 eV)", "known_error": "The permittivity was 5% too high on average, against 36 measured crystals. This inverse capacitance wasn't compared with measurements. A k-mesh twice as fine moved it by up to 0.3 m²/F on ten electrodes. VASP repeated it within 0.5 on five of the six stacks that had a value in both codes.", "errors_from_the_lines_bend_and_any_leak_alone": {"permittivity": 0.02, "inverse_capacitance_m2_per_F": 0.1}, "electronic_permittivity": 4.52, "inverse_interface_capacitance_m2_per_F": -1.0, "added_oxide_thickness_A": -0.3}, "bulk_crystal": {"method": "The dielectric response of the film's bulk crystal in r²SCAN+rVV10, along the film's normal, at 0 K and in a fixed cell", "program": "our DFT code", "known_error": "Against measurements, the electronic value was 5% too high on average (41 crystals). The static one was a median of 5% off (43), but up to 60% too high where a mode is soft, and over three times too high in rutile.", "pressure_at_this_lattice_GPa": 0.5, "static_permittivity": 16.7, "electronic_permittivity": 4.52}, "structure": {"about": "As relaxed above. The first 84 atoms are the film's.", "cell_in_the_plane_A": [[6.701, 0.0], [3.217, 6.506]], "symbols": "O O O Hf O Hf Hf O Hf O O O O O O Hf O Hf Hf O Hf O O O O O O Hf O Hf Hf O Hf O O O O O O Hf O Hf Hf O Hf O O O O O O Hf O Hf Hf O Hf O O O O O O Hf O Hf Hf O Hf O O O O O O Hf O Hf Hf O Hf O O O Si W Si Si W Si Si W Si Si W Si Si W Si Si W Si Si W Si Si W Si Si W Si Si W Si Si W Si Si W Si", "positions_A": "7.57 4.50 39.02; 4.61 3.65 38.58; 6.08 0.31 38.47; 2.62 4.59 38.13; 2.47 2.48 38.11; 4.46 1.71 37.86; 1.16 1.00 37.57; 3.09 0.12 37.84; 6.21 4.58 37.59; 6.41 2.44 37.07; 4.21 5.53 36.87; 8.14 4.68 36.52; 4.21 2.01 35.90; 1.45 1.28 35.52; 5.96 4.37 35.29; 6.16 2.20 34.97; 5.98 0.16 34.85; 4.44 5.74 34.74; 7.90 5.11 34.55; 3.15 4.20 34.40; 2.94 2.19 34.27; 3.19 0.01 33.98; 7.67 3.08 33.76; 4.87 2.30 33.40; 4.23 6.20 32.73; 8.14 5.38 32.36; 2.70 1.97 32.14; 6.16 6.29 31.84; 5.97 4.26 31.73; 7.91 3.38 31.57; 4.68 2.71 31.40; 6.62 1.82 31.26; 9.64 6.30 31.16; 3.18 4.12 30.84; 4.45 0.70 30.63; 4.88 6.39 30.25; 7.71 3.81 29.59; 4.92 3.00 29.22; 9.40 6.09 29.01; 2.95 3.90 28.70; 2.75 1.87 28.59; 4.69 0.99 28.44; 1.46 0.32 28.27; 6.62 5.94 28.11; 6.42 3.92 28.00; 6.67 1.73 27.70; 4.44 4.82 27.49; 8.36 4.00 27.11; 4.49 1.43 26.46; 1.71 0.61 26.08; 6.18 3.70 25.86; 6.43 1.52 25.56; 9.45 6.00 25.45; 4.69 5.11 25.29; 8.16 4.44 25.12; 3.40 3.56 24.97; 3.20 1.53 24.87; 6.66 5.85 24.56; 1.23 2.44 24.35; 5.14 1.62 23.98; 4.49 5.53 23.31; 8.40 4.73 22.93; 2.97 1.30 22.72; 6.43 5.64 22.41; 6.23 3.61 22.31; 1.47 2.72 22.17; 4.94 2.05 21.99; 6.88 1.17 21.86; 3.21 5.64 21.72; 3.43 3.45 21.44; 4.72 0.05 21.19; 5.14 5.75 20.82; 7.97 3.14 20.17; 5.13 2.39 19.82; 2.98 5.34 19.56; 3.21 3.22 19.31; 3.03 1.20 19.10; 4.98 0.30 19.03; 4.91 6.18 18.81; 6.85 5.27 18.69; 6.69 3.18 18.59; 6.93 1.10 18.60; 4.73 4.03 17.89; 1.89 3.46 17.71; 4.98 3.81 6.00; 3.33 2.18 7.20; 4.98 3.81 8.46; 3.34 2.18 9.74; 4.98 3.81 11.03; 3.34 2.18 12.30; 4.97 3.82 13.59; 3.35 2.17 14.83; 4.84 3.84 16.12; 8.33 3.81 6.00; 6.68 2.18 7.20; 8.33 3.81 8.46; 6.68 2.18 9.74; 8.33 3.80 11.02; 6.68 2.18 12.32; 8.32 3.82 13.58; 6.65 2.25 14.92; 8.44 3.73 16.06; 5.04 0.55 6.00; 6.62 5.43 7.20; 5.04 0.55 8.46; 6.62 5.43 9.74; 5.04 0.55 11.03; 6.62 5.44 12.32; 5.04 0.56 13.65; 6.65 5.40 14.85; 5.04 0.66 16.23; 1.69 0.55 6.00; 3.27 5.43 7.20; 1.69 0.55 8.46; 3.27 5.43 9.74; 1.68 0.56 11.04; 3.27 5.43 12.31; 1.70 0.55 13.63; 3.24 5.44 14.87; 1.70 0.54 16.11"}, "run_times": ["structure search with the learned potential PET-MAD and D3 (120 atoms): 297 s on 16 vCPUs (AMD EPYC).", "r²SCAN+rVV10 relaxation of the stack in our DFT code (120 atoms): 739 s on 16 vCPUs (AMD EPYC).", "r²SCAN+rVV10 gating of the stack with frozen ions in our DFT code (120 atoms): 603 s on 32 vCPUs (AMD EPYC).", "r²SCAN+rVV10 gating of the stack with relaxed ions in our DFT code (120 atoms): 2,949 s on 60 vCPUs (Intel Xeon).", "r²SCAN+rVV10 dielectric response of the bulk crystal in our DFT code (12 atoms): 84 s on 16 vCPUs (AMD EPYC)."]}